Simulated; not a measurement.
{"formula": "Li4CrNbTe2O12", "space_group": "P1", "property": "refractive index and optical absorption", "method": {"name": "r²SCAN by independent particles, moved to HSE06's gap, without excitons, local fields, phonons or spin–orbit coupling", "program": "dft", "known_error": "We have no test on magnets, and in our tests on 54 other crystals with direct gaps over 1.2 eV, it missed the refractive index measured below the gap by 3% on average."}, "notes": ["The onsets share the error of HSE06's gap. In our tests on 44 magnetic insulators of 3d metals, HSE06 missed the measured gap, mostly an edge of absorption, by 0.7 eV on average, and was usually too wide.", "Coordinates of k are in the reciprocal axes of the conventional cell.", "The remaining notes are on the crystal's structure and ground state.", "r²SCAN can choose the wrong magnetic order, or give one to a crystal that really has none."], "caution": "Some of these results are doubtful; see the notes after them.", "values": {"refractive_index_at_long_wavelengths": 2.03, "electronic_permittivity": 4.12, "refractive_index_at_589_nm": 2.08, "refractive_index_at_589_nm_by_polarisation": {"nearly perpendicular to the bc plane": 2.07, "at 46° from b": 2.08, "at 42° from c": 2.11}, "birefringence_at_long_wavelengths": 0.031, "birefringence_at_589_nm": 0.039, "abbe_number": 25, "onset_of_direct_absorption_at_1_per_μm_eV": 3.38, "onset_above_band_gap_eV": 0.62, "onset_of_direct_absorption_at_10_per_μm_eV": 5.0, "direct_absorption_at_589_nm_per_μm": 0, "efficiency_of_an_ideal_solar_cell_0.5_μm_thick_by_direct_absorption_percent": 2.0}, "structure": {"cell": {"a": 5.073, "b": 5.37, "c": 7.39, "alpha": 94.4, "beta": 90.07, "gamma": 90.01}, "sites": [["Li", "1a", 0, 0, 0], ["Li", "1a", 0.0034, 0.0243, 0.4628], ["Li", "1a", 0.4983, 0.5445, 0.9913], ["Li", "1a", 0.5042, 0.66, 0.4049], ["Cr", "1a", 0.0032, 0.5901, 0.1933], ["Nb", "1a", 0.5019, 0.1033, 0.7002], ["Te", "1a", 0.0016, 0.5952, 0.6918], ["Te", "1a", 0.5056, 0.1048, 0.1968], ["O", "1a", 0.1271, 0.616, 0.9341], ["O", "1a", 0.18, 0.2875, 0.6265], ["O", "1a", 0.1995, 0.9177, 0.2508], ["O", "1a", 0.3043, 0.7911, 0.6242], ["O", "1a", 0.3304, 0.4159, 0.2466], ["O", "1a", 0.3733, 0.1093, 0.9462], ["O", "1a", 0.6275, 0.0956, 0.4434], ["O", "1a", 0.6856, 0.4227, 0.757], ["O", "1a", 0.6908, 0.8005, 0.1311], ["O", "1a", 0.8056, 0.2848, 0.1225], ["O", "1a", 0.8196, 0.9133, 0.7519], ["O", "1a", 0.8769, 0.6165, 0.4505]], "relaxed_in": "r²SCAN", "starting_structure": "a calculated one from the Alexandria database"}, "ground_state": {"method": "r²SCAN", "program": "dft", "energy_above_hull_meV_per_atom": 24, "magnetic_order": "ferromagnetic", "kind_of_order_is_decided_in_this_method": false}, "notes_on_the_results": {"notes": ["Every transition is moved up by 1.50 eV, which makes the least direct gap 2.81 eV, as in HSE06. The band gap in HSE06 is 2.76 eV, and without phonons nothing is absorbed between the two. The calculated cell is nearly 2 copies of a smaller one, whose bands it folds together, so the least direct gap here may be an indirect gap of that smaller cell.", "The transition across r²SCAN's least direct gap, at the zone-boundary point k = (0.5, −0.5, 0) in this cell's folded zone, is forbidden or nearly so: its Kane energy 2|p|²/m is under 0.01 eV. The first transition at that point whose mean Kane energy is 1 eV or more lies 2.01 eV higher.", "Direct absorption that is under 1 per μm, but can still matter in a thick piece, begins at the least direct gap of 2.81 eV.", "Some polarisation reaches 1 per μm at 3.26 eV, and at 3.45 eV all of them do, a spread of 0.19 eV. The first polarisation lies at 15° from c and the last at 22° from a, 81° apart.", "Up to 10 eV, the mean ε₂, smoothed by 0.1 eV, has a peak of 4.7 at 7.4 eV.", "Sunlight (AM1.5G) offers 3.5 mA/cm² above the band gap of 2.76 eV, of which a film 500 nm thick on a mirror, with no reflection at its front, absorbs 0.9. With only the radiative loss of a perfect absorber with that gap, a film's efficiency would be 2.0%. That is as uncertain as the absorption near the edge.", "The shift exceeds the gap that it corrects, so the strength of the absorption near the edge is uncertain. Where that absorption is strong, the index is uncertain too, even at long wavelengths. In a magnet one shift for all transitions is crude, and those within an ion's own shell, which colour many such crystals, are missing. If p, d or f levels of Te form a band edge, spin–orbit coupling mixes them, which can brighten a weak or forbidden transition, though not one that parity forbids, and can shrink the spread between polarisations.", "The remaining notes are on the crystal's structure and ground state.", "The magnetic order is undecided, since the lowest states are too close to rank with confidence.", "Without a U, the gap in r²SCAN of a compound with moments on an open d shell can be several times too narrow."]}, "run_times": {"this_property": ["HSE06 single point (20 atoms, 32 k-points, spin-polarised): 78 s on 16 vCPUs (Intel Xeon).", "r²SCAN single point with independent-particle optics (20 atoms, 192 k-points, 133 bands, k·p interpolation between the k-points, spin-polarised): 3.5 min on 16 vCPUs (Intel Xeon).", "r²SCAN single point with independent-particle optics (20 atoms, 192 k-points, 1 k-point for the optics, 35 empty bands, spin-polarised): 1.8 min on 16 vCPUs (Intel Xeon).", "Together these used 1.8 vCPU-hours."]}}